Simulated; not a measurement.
{"what": "the N 1s and Si 2p XPS lines at a defect", "defect": "a dangling bond on N, backed by two Si", "place": "3.4 Å into the amorphous Si₃N₄ from interface 2, the N face, (000-1), of Al₀.₂₅Ga₀.₇₅N under Si₃N₄", "stack": "Si₃N₄ on the polar faces of Al₀.₂₅Ga₀.₇₅N", "series": ["XPS lines: the dangling bonds of one stack, in a stack of Si₃N₄ on the polar faces of Al₀.₂₅Ga₀.₇₅N"], "model": "The clean cell has 292 atoms and is 11.5 × 11.5 Å in the plane. It repeats 12 Å of Al₀.₂₅Ga₀.₇₅N and 11 Å of amorphous Si₃N₄, with no vacuum. In the plane the Al₀.₂₅Ga₀.₇₅N has r²SCAN's lattice constant of GaN (a = 3.184 Å). About a quarter of each plane's cations are Al, at random, but its band edges are an ordered alloy's. The film is one small network of about 3.0 g/cm³, which stands in for the glass. 10% of its atoms are H, which its band edges and permittivity leave out. Interface 1 has ten Ga–N and three Al–N bonds to the film. Interface 2 has seven N–Si bonds to the film, with three threefold N atoms left unbonded to it. Both faces' bonding was chosen by counting electrons, to fill every bond and to offset the crystal's polarisation. In r²SCAN the highest filled level, which lies mostly on N in the film, is 0.5 eV over the channel's valence edge. The cell has one twofold N atom, five fourfold N atoms and one fivefold Si atom. The cell has the bonds of a model of Si₃N₄ on the polar faces of GaN. That is one of 48 networks that were annealed by switching bonds under a model of springs, with 21 H atoms on chosen sorts of site. The learned potential PET-MAD relaxed the lowest, and r²SCAN chose among eight for a low energy, a clean gap, a small field in the channel and a usual density. The cell was aged until 47 anneals and pushes with PET-MAD proposed nothing that r²SCAN put 0.01 eV lower. r²SCAN then relaxed its atoms and its period. A real interface has many local structures, and this is only one.", "method": "XPS binding energies by ΔSCF in VASP 6.6.1, with plane waves to 420 eV and PAW potentials, in the screened hybrid HSE06, the meta-GGA r²SCAN and the GGA PBEsol, each self-consistent. A binding energy is the total energy with one core electron taken from one atom, less the ground state's, with the atoms held. The valence electrons relax about the hole. The hole is spherical and has no spin, and the other core electrons are frozen, so there are no multiplets, spin–orbit splittings, satellites or widths. The structures were relaxed beforehand in our DFT code's HSE06. The runs have the one k-point (¼, ¼, ¼). The electron leaves the cell, and the hole's periodic images are removed by this study's own solution of Komsa and Pasquarello's model, with the layers' calculated optical permittivities. That leaves a lone hole at its nearest interface, with the thick layer on each side going on for ever, and with any layer of under 8.5 Å between them as it is. No layer has free carriers. The defect has the lowest form that a search found near its site, from starts that were built by rule or proposed by learned potentials. It's named as it was built, and its bonds show what it became. Only a few of the added and near atoms have a hole. Most near ones were picked for a bond to an added atom or for the largest change of their potential in our DFT code, so they aren't typical. Each charge has the spin that a search for lower electronic states found in our DFT code, and keeps it with the hole. Of the charges that stayed at the defect, those given are up to three that HSE06 has lowest as the Fermi level crosses the gap of Al₀.₂₅Ga₀.₇₅N, with the one at its top, and the neutral one of a bare O vacancy. None under −4 was tried, and those over +4 only for some impurities and added protons. The defect's own images are removed by that model too, with static permittivities, and its cell is lined up with the clean stack at the far atoms. The PAW files are Al_GW, Ga_d, H, N and Si_GW. VASP's warning from BRMIX comes once, as a charged cell's run starts from neutral atoms' densities, and is harmless there. Where mixing didn't settle, a run went on by direct minimisation, and any error from FEXCP is that first try's.", "known_errors": "Against measurements, this study's HSE06 values (r²SCAN's at metals) were off on average by 0.32 eV (28.4%) in 55 shifts of atoms at interfaces or defects (with the right sign in 50 of the 51 of 0.3 eV or more), 0.33 eV (12.1%) in 16 shifts between layers (with the right sign in 16 of the 16 of 0.3 eV or more) and 0.42 eV (42% of a typical shift of 1 eV) in 38 lines counted from another element's or from a metal's Fermi level. Our marks are 25% with nine right signs in ten for each of the first two groups, and 0.5 eV for the third. By those, the first misses. Without GeO₂'s values, whose miss led us to change Ge's PAW file, the first group was 0.29 eV (26.6%) off, and the first misses. 49 more measured values have no calculated one. A measured peak's assignment to a bonding is itself often inferred, and some were measured on another shell, as Ga's and Ge's 3d. Of the shifts in the first two groups, Si's 36 were 0.20 eV (10.8%) off. As a test of the frozen core, HSE06's shifts between gas molecules were set against all-electron ΔSCF in PySCF: N 1s was, on average over 5 shifts, 0.07 eV (2%) off; Si 2p was, on average over 5 shifts, 0.26 eV (12%) too large. In r²SCAN, a cell of twice the area moved six shifts in three clean stacks by up to 0.04 eV (4% of a shift of 1 eV), and a 4 × 4 mesh of k-points by up to 0.01. A shift between two layers includes this model's interface dipole. Its error can only be judged from the band offsets, which have the functional's own error too. In our DFT code's HSE06 its barrier for holes from Al₀.₂₅Ga₀.₇₅N into amorphous Si₃N₄, at its (0001) face, is 0.83 eV (19% of the latter layer's calculated gap) under one laboratory's measurement. Over this study's defects the size checks average 0.02, 0.03 and 0.07 eV at charges 0, ±1 and ±2 (about 9, 3 and 6% of the initial-state changes), though far-reaching forms have none. At ±3 and ±4, where few have one, the correction for the defect's images averages 0.4 eV (25%). No higher charge has one, so those are the least sure. ", "notes": ["With the defect in charge +1, the defect has rebonded, and left the site at which it was built.", "An unpaired electron splits the lines of the atoms that it lies on, and the values are of the mean.", "No value is given where it wasn't run, as r²SCAN's hole had drawn electrons into an empty level. That is so in HSE06 for N171 in charge 0.", "No value is given where the hole pulls an empty level under the filled ones, and draws electrons into it, which sudden photoemission need not do. That is so in r²SCAN and PBEsol for N171 in charge 0 and Si207 in charge 0."], "conventions": "A shift is positive where the binding energy is higher, and counts from a layer's mean line in the clean stack: N 1s from that of the Al₀.₂₅Ga₀.₇₅N and Si 2p from that of the amorphous Si₃N₄. A mean line is that of the layer's regular inner atoms, with their mean initial state and the mean screening of up to three of them. A shift's initial-state part is that of the core's Kohn–Sham level in the ground state, and its final-state part is the rest, which comes from how the hole is screened. Each binding energy is calculated as a difference from the same line in a gas, and put on an absolute scale by the measured N 1s at 405.56 eV in NH₃ (as given in Huang, J. Chem. Theory Comput., 20, 7990, 2024) and Si 2p at 107.3 eV in SiH₄ (as given in Ozaki, arXiv:1607.05544, 2016). A shift uses no measured value. The valence edge of Al₀.₂₅Ga₀.₇₅N is its bulk's, at the layer's middle in the clean stack, in each functional's own bands, and a crystal's includes spin–orbit coupling. Its distance from this cell's last filled level is our DFT code's, with r²SCAN's for PBEsol. A measurement from the Fermi level is higher by that level's height over the edge. An IAO charge is an atom's charge in our DFT code's intrinsic atomic orbitals, in HSE06, without the hole. Atoms keep their numbers in the clean stack. A depth counts from the plane that divides two layers, which an interface's own atoms can lie on either side of. Interface 1 is the metal face, (0001), of Al₀.₂₅Ga₀.₇₅N under Si₃N₄. Interface 2 is the N face, (000-1), of Al₀.₂₅Ga₀.₇₅N under Si₃N₄. Added atoms follow the last. A change is an atom's binding energy with the defect, less its own in the clean stack. Places in Å count from the defect's centre, with z across the layers. A size check is what a cell of twice the area, relaxed again, would add to a line's initial-state part, going by the potential at that atom in our DFT code's HSE06. The values don't include it.", "mean_lines_of_the_clean_stack": [{"line": "N 1s", "layer": "Al₀.₂₅Ga₀.₇₅N", "inner_atoms": 45, "of_which_a_hole_counts_in_the_mean": 1, "shift_eV": "the zero", "N 1s binding energy from the valence edge of Al₀.₂₅Ga₀.₇₅N, eV": {"HSE06": 395.01, "r²SCAN": 395.48, "PBEsol": 395.91}, "standard_deviation_of_their_initial_state_shifts_in_PBEsol_eV": 0.23, "slope_of_the_layer's_initial_state_shifts_along_z_in_PBEsol_eV_per_nm": -0.14, "part of the line that is screening by the other layers, in the continuum model, eV": 0.01}, {"line": "Si 2p", "layer": "amorphous Si₃N₄", "inner_atoms": 28, "of_which_a_hole_counts_in_the_mean": 3, "shift_eV": "the zero", "Si 2p binding energy from the valence edge of Al₀.₂₅Ga₀.₇₅N, eV": {"HSE06": 99.85, "r²SCAN": 100.35, "PBEsol": 100.45}, "standard_deviation_of_their_initial_state_shifts_in_PBEsol_eV": 0.46, "slope_of_the_layer's_initial_state_shifts_along_z_in_PBEsol_eV_per_nm": 0.28, "part of the line that is screening by the other layers, in the continuum model, eV": -0.02}, {"line": "N 1s", "layer": "amorphous Si₃N₄", "inner_atoms": 38, "of_which_a_hole_counts_in_the_mean": 3, "shift_eV": {"HSE06": 0.16, "r²SCAN": 0.19, "PBEsol": 0.14}, "N 1s binding energy from the valence edge of Al₀.₂₅Ga₀.₇₅N, eV": {"HSE06": 395.16, "r²SCAN": 395.67, "PBEsol": 396.05}, "standard_deviation_of_their_initial_state_shifts_in_PBEsol_eV": 0.32, "slope_of_the_layer's_initial_state_shifts_along_z_in_PBEsol_eV_per_nm": 0.28, "part of the line that is screening by the other layers, in the continuum model, eV": -0.02}], "the_same_atoms_in_the_clean_stack": [{"atom": "N171", "place": "3.3 Å into the amorphous Si₃N₄ from interface 2", "bonds_angstrom": {"H172": 1.027, "Si207": 1.75, "Si216": 1.753}, "bond_angles_degrees": [106, 106, 143], "iao_charge": -1.04, "N 1s shift, eV": {"HSE06": 0.39, "r²SCAN": 0.42, "PBEsol": 0.34}, "parts_of_PBEsol's_shift_eV": {"initial_state": -0.42, "final_state": 0.76}}, {"atom": "Si207", "place": "4.3 Å into the amorphous Si₃N₄ from interface 2", "bonds_angstrom": {"N260": 1.682, "N171": 1.75, "N255": 1.752, "N282": 1.786}, "iao_charge": 1.48, "Si 2p shift, eV": {"HSE06": 0.23, "r²SCAN": 0.22, "PBEsol": 0.23}, "parts_of_PBEsol's_shift_eV": {"initial_state": 0.19, "final_state": 0.04}}], "with_the_defect": [{"charge": "+1", "net_spin_moment_mu_B": 0, "Fermi levels at which our DFT code's HSE06 has it lowest of the charges that stayed at the defect, in eV over the valence edge of Al₀.₂₅Ga₀.₇₅N where that layer comes nearest, in a gap of 3.72 eV": [0.0, 1.45], "place": "3.4 Å into the amorphous Si₃N₄ from interface 2", "new_bonds_angstrom": {"N171–N251": 1.53}, "broken_bonds_angstrom": {"Si221–N251": 3.06}, "atoms_with_a_hole": [{"atom": "N171", "which": "0.0 Å from the defect's centre", "place": "3.4 Å into the amorphous Si₃N₄ from interface 2", "bonds_angstrom": {"N251": 1.527, "Si207": 1.809, "Si216": 1.861}, "bond_angles_degrees": [111, 114, 130], "iao_charge": -0.7, "N 1s shift, eV": {"HSE06": 1.94, "r²SCAN": 1.93, "PBEsol": 1.86}, "parts_of_PBEsol's_shift_eV": {"initial_state": 1.62, "final_state": 0.24}, "change_eV": {"HSE06": 1.56, "r²SCAN": 1.51, "PBEsol": 1.51}, "parts_of_PBEsol's_change_eV": {"initial_state": 2.04, "final_state": -0.53}, "size_check_eV": -0.05}, {"atom": "Si207", "which": "1.8 Å from the defect's centre", "place": "4.3 Å into the amorphous Si₃N₄ from interface 2", "bonds_angstrom": {"N260": 1.705, "N282": 1.768, "N255": 1.774, "N171": 1.809}, "iao_charge": 1.44, "Si 2p shift, eV": {"HSE06": 0.67, "r²SCAN": 0.63, "PBEsol": 0.62}, "parts_of_PBEsol's_shift_eV": {"initial_state": 0.68, "final_state": -0.06}, "change_eV": {"HSE06": 0.43, "r²SCAN": 0.41, "PBEsol": 0.39}, "parts_of_PBEsol's_change_eV": {"initial_state": 0.49, "final_state": -0.1}, "size_check_eV": -0.07}], "near_atoms_angstrom": {"N171": [0.0, 0.0, 0.0], "N251": [-0.44, 1.45, 0.19], "Si207": [-1.26, -0.94, -0.9], "Si216": [1.84, -0.25, 0.06], "H176": [0.24, -2.22, 1.05], "N292": [2.03, 1.42, -0.09], "Si226": [-1.37, 1.75, -1.29], "N282": [-2.43, 0.37, -1.15], "Si187": [0.92, 2.58, 0.43], "N260": [-1.35, -2.47, -0.16], "N265": [2.16, -1.5, -1.14], "N277": [-0.46, 1.44, -2.7], "N255": [-1.05, -1.42, -2.6], "H182": [1.72, 1.7, -2.22], "N175": [0.85, -3.03, 1.08], "Si197": [-0.26, -0.17, -3.33], "N256": [3.26, -0.52, 1.18]}, "PBEsol's initial-state changes of the near atoms' lines, with no hole, eV": {"N171 1s": 2.04, "N251 1s": 1.31, "Si207 2p": 0.49, "Si216 2p": 0.39, "N292 1s": -0.02, "Si226 2p": -0.27, "N282 1s": 0.05, "Si187 2p": 0.38, "N260 1s": 0.86, "N265 1s": 0.53, "N277 1s": -0.07, "N255 1s": 0.29, "N175 1s": 0.57, "Si197 2p": 0.2, "N256 1s": 0.28}}, {"charge": "0", "net_spin_moment_mu_B": 1, "hirshfeld_spins_in_dft's_HSE06": {"N171": 0.65}, "Fermi levels at which our DFT code's HSE06 has it lowest of the charges that stayed at the defect, in eV over the valence edge of Al₀.₂₅Ga₀.₇₅N where that layer comes nearest, in a gap of 3.72 eV": [1.45, 1.95], "place": "3.4 Å into the amorphous Si₃N₄ from interface 2", "atoms_with_a_hole": [{"atom": "N171", "which": "0.0 Å from the defect's centre", "place": "3.4 Å into the amorphous Si₃N₄ from interface 2", "bonds_angstrom": {"Si207": 1.741, "Si216": 1.752}, "bond_angles_degrees": [145], "iao_charge": -0.82, "size_check_eV": 0.0}, {"atom": "Si207", "which": "1.7 Å from the defect's centre", "place": "4.3 Å into the amorphous Si₃N₄ from interface 2", "bonds_angstrom": {"N260": 1.689, "N171": 1.741, "N255": 1.762, "N282": 1.768}, "iao_charge": 1.46, "Si 2p shift, eV": {"HSE06": 0.14}, "change_eV": {"HSE06": -0.1}, "size_check_eV": -0.01}], "near_atoms_angstrom": {"N171": [0.0, 0.0, 0.0], "Si207": [-1.37, -0.53, -0.93], "Si216": [1.74, 0.19, 0.02], "H176": [0.17, -1.66, 0.97], "N292": [1.73, 1.91, -0.07], "N260": [-1.53, -2.07, -0.24], "N265": [2.15, -1.03, -1.22], "N251": [-0.89, 2.48, 0.57], "N175": [0.73, -2.51, 1.0], "N282": [-2.5, 0.82, -1.08], "Si226": [-1.52, 2.28, -1.13], "N255": [-1.19, -0.95, -2.63], "Si224": [1.63, -2.61, -0.62], "N277": [-0.56, 1.9, -2.55], "Si187": [0.71, 3.17, 0.49], "Si197": [-0.35, 0.32, -3.26], "N256": [3.16, 0.01, 1.11]}, "PBEsol's initial-state changes of the near atoms' lines, with no hole, eV": {"N171 1s": 0.21, "Si207 2p": -0.15, "Si216 2p": -0.15, "N292 1s": -0.06, "N260 1s": 0.36, "N265 1s": 0.07, "N251 1s": 0.11, "N175 1s": 0.07, "N282 1s": -0.12, "Si226 2p": -0.09, "N255 1s": -0.11, "Si224 2p": 0.01, "N277 1s": -0.07, "Si187 2p": -0.01, "Si197 2p": -0.06, "N256 1s": -0.02}}, {"charge": "−1", "net_spin_moment_mu_B": 0, "Fermi levels at which our DFT code's HSE06 has it lowest of the charges that stayed at the defect, in eV over the valence edge of Al₀.₂₅Ga₀.₇₅N where that layer comes nearest, in a gap of 3.72 eV": [1.96, 3.72], "place": "3.5 Å into the amorphous Si₃N₄ from interface 2", "atoms_with_a_hole": [{"atom": "N171", "which": "0.0 Å from the defect's centre", "place": "3.5 Å into the amorphous Si₃N₄ from interface 2", "bonds_angstrom": {"Si207": 1.639, "Si216": 1.656}, "bond_angles_degrees": [152], "iao_charge": -1.19, "N 1s shift, eV": {"HSE06": -2.22, "r²SCAN": -2.16, "PBEsol": -2.04}, "parts_of_PBEsol's_shift_eV": {"initial_state": -2.42, "final_state": 0.38}, "change_eV": {"HSE06": -2.61, "r²SCAN": -2.58, "PBEsol": -2.38}, "parts_of_PBEsol's_change_eV": {"initial_state": -2.0, "final_state": -0.38}, "size_check_eV": 0.04}, {"atom": "Si207", "which": "1.6 Å from the defect's centre", "place": "4.3 Å into the amorphous Si₃N₄ from interface 2", "bonds_angstrom": {"N171": 1.639, "N260": 1.699, "N255": 1.794, "N282": 1.811}, "iao_charge": 1.44, "Si 2p shift, eV": {"HSE06": -1.05, "r²SCAN": -1.04, "PBEsol": -0.96}, "parts_of_PBEsol's_shift_eV": {"initial_state": -0.97, "final_state": 0.01}, "change_eV": {"HSE06": -1.29, "r²SCAN": -1.26, "PBEsol": -1.19}, "parts_of_PBEsol's_change_eV": {"initial_state": -1.17, "final_state": -0.02}, "size_check_eV": 0.02}], "near_atoms_angstrom": {"N171": [0.0, 0.0, 0.0], "Si207": [-1.34, -0.53, -0.78], "Si216": [1.64, 0.24, 0.09], "H176": [0.15, -1.59, 1.02], "N292": [1.7, 1.97, 0.04], "N260": [-1.62, -2.07, -0.13], "N265": [2.2, -1.0, -1.13], "N175": [0.68, -2.47, 1.1], "N282": [-2.53, 0.83, -0.96], "N251": [-0.94, 2.59, 0.71], "Si226": [-1.53, 2.27, -0.99], "N255": [-1.24, -0.93, -2.53], "Si224": [1.59, -2.54, -0.52], "Si197": [-0.38, 0.34, -3.13], "N277": [-0.58, 1.93, -2.44], "Si187": [0.67, 3.21, 0.61], "N256": [3.11, 0.07, 1.2]}, "PBEsol's initial-state changes of the near atoms' lines, with no hole, eV": {"N171 1s": -2.0, "Si207 2p": -1.17, "Si216 2p": -0.96, "N292 1s": -0.64, "N260 1s": -0.59, "N265 1s": -0.73, "N175 1s": -0.47, "N282 1s": -0.7, "N251 1s": -0.74, "Si226 2p": -0.54, "N255 1s": -0.7, "Si224 2p": -0.41, "Si197 2p": -0.45, "N277 1s": -0.53, "Si187 2p": -0.52, "N256 1s": -0.46}}], "agreement_of_the_functionals_on_the_changes": {"margin": 0.1, "all methods": {"on_each_atom's_sign": {"agree": 4, "disagree": 0}, "on_each_pair's_order": {"agree": 6, "disagree": 0}}, "r²SCAN against HSE06": {"on_each_atom's_sign": {"agree": 4, "disagree": 0}, "on_each_pair's_order": {"agree": 6, "disagree": 0}, "mean_difference": -0.0025, "mean_absolute_difference_as_percent_of_the_mean_size": 2.2, "mean_absolute_difference_in_changes_between_atoms_as_percent_of_their_mean_size": 2.0}, "PBEsol against HSE06": {"on_each_atom's_sign": {"agree": 4, "disagree": 0}, "on_each_pair's_order": {"agree": 6, "disagree": 0}, "mean_difference": 0.06, "mean_absolute_difference_as_percent_of_the_mean_size": 7.1, "mean_absolute_difference_in_changes_between_atoms_as_percent_of_their_mean_size": 6.9}}, "median minutes for one hole on 32 CPUs, with each functional starting from the last one's orbitals": {"PBEsol": 4.7, "r²SCAN": 5.7, "HSE06": 40.9}, "run_times": ["single points of the ground state in VASP, in PBEsol, then r²SCAN, then HSE06, 4 runs (291 to 292 atoms): 3,487 to 10,588 s each on 32 vCPUs (AMD EPYC).", "single points with a core hole in VASP, in PBEsol, then r²SCAN, then HSE06, 14 runs (291 to 292 atoms): 2,310 to 7,307 s each on 32 vCPUs (AMD EPYC, Intel Xeon).", "single points with a core hole in VASP, in PBEsol, then r²SCAN (291 atoms): 2,124 s on 32 vCPUs (Intel Xeon)."]}